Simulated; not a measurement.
{"formula": "GaPaI6", "space_group": "C2/m", "property": "effective masses", "method": {"name": "r²SCAN+rVV10 without spin–orbit coupling or phonons, as the bare bands' conductivity masses, averaged over each edge's carriers at 300 K", "program": "The DFT code and BoltzTraP2 26.3.1"}, "notes": ["A carrier's mass is the harmonic mean over directions.", "The distance to the next band is the least at one k-point, among the states within 0.1 eV of the edge.", "A density-of-states mass gives the effective density of states at 300 K, and can lie under the conductivity mass where a band isn't parabolic.", "Values are capped at 50 mₑ. A heavier mass is only rough, and the interpolation's noise can make it far too light.", "In reality an actinide's 5f bands are much changed by spin–orbit coupling and by correlation, which are left out, so the figures for any edge that is made of them are only a rough guide.", "Coordinates of k are in the reciprocal axes of the conventional cell.", "The remaining notes are on the crystal's structure and ground state.", "Few compounds of Pa have been made, so a missing competing phase is likelier than usual.", "Where empty 5f levels set the gap, that in r²SCAN+rVV10 can be far narrower than a hybrid functional's, and we haven't tested it against measurement.", "With spin–orbit coupling a gap in r²SCAN+rVV10 is usually too narrow, so it needn't be nearer the real one than the gap without."], "caution": "Some of these results are doubtful; see the notes after them.", "structure": {"cell": {"a": 7.638, "b": 12.467, "c": 7.537, "beta": 107.49}, "sites": [["Ga", "2a", 0, 0, 0], ["Pa", "2d", 0, 0.5, 0.5], ["I", "4i", 0.2504, 0, 0.7292], ["I", "8j", 0.2277, 0.3352, 0.7434]], "relaxed_in": "r²SCAN+rVV10", "starting_structure": "a calculated one from the Alexandria database"}, "values": {"electron_mass_mₑ": "over 50", "electron_masses_by_direction_mₑ": {"at 10° from a": "over 50", "at 10° from the normal to the ab plane": "over 50", "along b": "over 50"}, "electron_mass_within_layers_mₑ": "over 50", "electron_density_of_states_mass_mₑ": 29, "effective_density_of_conduction_states_at_300_K_per_cm3": 4e+21, "conduction_bottom_at": "zone-boundary point k = (0.5, 0.5, −0.5)", "distance_to_the_next_conduction_band_eV": 0.06, "hole_mass_mₑ": 0.8, "hole_masses_by_direction_mₑ": {"along [101]": 0.37, "along [10−1]": 1.1, "along b": 5.0}, "hole_mass_within_layers_mₑ": 0.56, "hole_density_of_states_mass_mₑ": 1.6, "effective_density_of_valence_states_at_300_K_per_cm3": 5.1e+19, "valence_top_at": "zone-boundary point k = (0, 0, 0.5)", "distance_to_the_next_valence_band_eV": 0.72}, "ground_state": {"method": "r²SCAN+rVV10", "program": "dft", "energy_above_hull_meV_per_atom": 29, "magnetic_order": "none"}, "notes_on_the_results": {"notes": ["Electrons, whose edge lies at the zone-boundary point k = (0.5, 0.5, −0.5): 300 mₑ at 10° from a, 460 at 10° from the normal to the ab plane and 730 along b, with a harmonic mean of 430. Within the layers the mass runs from 300 mₑ at 10° from a to 460 at 10° from the normal to the ab plane, with a harmonic mean of 360. Their density-of-states mass, with all bands and valleys, is 29.4 mₑ. At the edge's own wavevector, the next band lies 0.19 eV higher. Among the states within 0.1 eV of the edge, that vertical distance falls to about 0.06 eV.", "With spin–orbit coupling the conduction bottom is at Γ, so the electrons' masses may differ from these."], "on_the_method": {"known_error": "We have no test on bands as narrow as its electrons', whose masses depend strongly on the functional, and whose real carriers often hop as small polarons."}}, "run_times": {"this_property": ["r²SCAN+rVV10 single point with band energies, 5 runs (8 atoms, 30 k-points): from 6 s (bands at 55 k-points) to 32 s (bands at 284 k-points) on 16 vCPUs, summing to 1.8 min.", "r²SCAN+rVV10 single point with band energies (8 atoms, 30 k-points, bands at 1 k-point): 12 s on 4 vCPUs (Intel Xeon).", "BoltzTraP2, band interpolation and Boltzmann transport (8 atoms, 8 bands, 563 irreducible k-points): 9 s on 4 vCPUs (AMD EPYC).", "Together these used 30 vCPU-minutes."]}}